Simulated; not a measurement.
{"formula": "Sr2Ni(SeO3)3", "space_group": "P-1", "property": "magnetic ground state among collinear orders", "method": {"name": "r²SCAN+U (U = 2.4 eV on Ni)", "program": "dft", "known_error": "On oxides and halides with a U in our tests, it told rightly whether a magnet has a net moment or is an antiferromagnet in 158 of 184, missed measured ordered moments by 0.3 μB on average, and gave an order to 10 of 11 that really have none. Its competing phases and elements may have used one too. Put on one zero, their energies agreed within 0.13 meV per atom in nine of ten, but about one magnetic run in fifty ended in another state."}, "notes": ["The moments are spins alone, and a site's is that within a sphere whose radius is about 0.4 of its atom's shortest bond.", "A label such as O4 counts that element's sites, in the structure's order.", "In our tests on oxides of divalent Mn or Ni, the gap in r²SCAN with a U was mostly too narrow, by up to 1.8 eV."], "caution": "Some of these results are doubtful; see the notes after them.", "structure": {"cell": {"a": 7.305, "b": 7.622, "c": 8.732, "alpha": 103.06, "beta": 105.59, "gamma": 95.25}, "sites": [["Sr", "2i", 0.1264, 0.4826, 0.3049], ["Sr", "2i", 0.2556, 0.9148, 0.1107], ["Ni", "2i", 0.4046, 0.6648, 0.7468], ["Se", "2i", 0.1375, 0.9165, 0.7043], ["Se", "2i", 0.2666, 0.3625, 0.9117], ["Se", "2i", 0.4042, 0.2128, 0.5448], ["O", "2i", 0.0091, 0.1239, 0.1815], ["O", "2i", 0.026, 0.2949, 0.854], ["O", "2i", 0.135, 0.6979, 0.5973], ["O", "2i", 0.2697, 0.589, 0.9097], ["O", "2i", 0.328, 0.3612, 0.1139], ["O", "2i", 0.3352, 0.4229, 0.5731], ["O", "2i", 0.3573, 0.9443, 0.849], ["O", "2i", 0.3709, 0.7503, 0.3266], ["O", "2i", 0.4372, 0.187, 0.3566]], "relaxed_in": "r²SCAN+U (U = 2.4 eV on Ni)", "starting_structure": "a calculated one from the Materials Project"}, "values": {"magnetic_order": "antiferromagnetic", "kind_of_order_is_decided_in_this_method": true, "net_moment_μB_per_formula_unit": 0.0, "site_moments_μB": {"Ni": [1.7, -1.7], "O4": [0.04, -0.04], "O9": [0.03, -0.03]}, "list_of_orders": [{"order": "the ground state's order (spins opposed in none of the Ni–Ni pairs at 5.08 Å, all at 5.49 Å, all at 5.72 Å and all at 6.21 Å)", "energy_meV_per_magnetic_atom": -1.0}, {"order": "spins opposed in none of the Ni–Ni pairs at 5.08 Å, all at 5.49 Å, none at 5.72 Å and all at 6.21 Å", "energy_meV_per_magnetic_atom": -1.0}, {"order": "spins opposed in none of the Ni–Ni pairs at 5.08 Å, all at 5.49 Å, all at 5.72 Å and none at 6.21 Å", "energy_meV_per_magnetic_atom": -1.0}, {"order": "spins opposed in none of the Ni–Ni pairs at 5.08 Å, all at 5.49 Å, none at 5.72 Å and none at 6.21 Å", "energy_meV_per_magnetic_atom": -0.9}, {"order": "spins opposed in all of the Ni–Ni pairs at 5.08 Å, all at 5.49 Å, all at 5.72 Å and all at 6.21 Å", "energy_meV_per_magnetic_atom": -0.6}, {"order": "parallel spins", "energy_meV_per_magnetic_atom": 0}]}, "ground_state": {"method": "r²SCAN+U", "program": "dft", "energy_above_hull_meV_per_atom": 0}, "notes_on_the_results": {"notes": ["By their coarse meshes of k-points, the list's energies can be several meV off.", "Spins are parallel out to 5.08 Å, and opposed in all of the Ni–Ni pairs at 5.49 Å and in all at 5.72 Å. The spins form (1 0 −1) layers 2.0 to 4.3 Å apart, two up and two down.", "This is the lowest state found from 17 collinear starts. The list's distances and energies, per Ni, are from rougher runs with fewer k-points, on the structure relaxed from parallel spins. With the full k-points, and relaxed only where that promised a gain, this state lies 1.0 meV per Ni below parallel spins. Relaxing this order promised next to no gain, so its structure is the one to which the parallel start relaxed. The list leaves out further states, from −0.5 up."]}}